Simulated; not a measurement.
{"formula": "Pd2CuAg6", "space_group": "C2/m", "property": "relaxed structure and formation energy", "method": {"name": "r²SCAN", "program": "dft", "known_error": "On alloys and other crystals with few anions or none in our tests, it missed measured formation enthalpies by 0.05 eV per atom and volumes by 1.5% on average. Its competing phases and elements may have used any of our builds. Put on one zero, their energies agreed within 0.13 meV per atom in nine of ten, but about one magnetic run in fifty ended in another state."}, "notes": ["A learned potential took the relaxation's first steps, and DFT finished it. No distortion of lower symmetry was looked for, except any that an order of spins or orbitals brings, so the crystal may be unstable against one.", "The hull is built from a list of measured and predicted phases of these elements, in the same method. Most of those were relaxed by a learned potential and then loosely by DFT, which in a few left the potential's cell as it was.", "In our tests the cohesive energies of 22 transition metals missed by 0.4 eV per atom on average, and a compound carries its elements' errors in proportion.", "The states at the Fermi level are averaged over about 0.1 eV.", "A label such as Ag1 counts that element's sites, in the structure's order.", "The formation energy is relative to fcc Pd (ferromagnetic in r²SCAN, unlike the real metal; the moments lower that metal by about 10 meV per Pd atom), fcc Cu and fcc Ag.", "Our list of phases has no other structure of this formula, so none was compared."], "structure": {"cell": {"a": 8.962, "b": 4.016, "c": 8.486, "beta": 108.67}, "sites": [["Pd", "4i", 0.3337, 0, 0.4444], ["Cu", "2a", 0, 0, 0], ["Ag", "4i", 0.0018, 0, 0.3329], ["Ag", "4i", 0.3334, 0, 0.1089], ["Ag", "4i", 0.3353, 0, 0.7792]], "relaxed_in": "r²SCAN", "before_relaxation": {"source": "a calculated one from the Alexandria database", "space_group": "C2/m", "cell": {"a": 9.083, "b": 4.047, "c": 8.67, "beta": 108.87}, "sites": [["Pd", "4i", 0.3338, 0, 0.4451], ["Cu", "2a", 0, 0, 0], ["Ag", "4i", 0.0019, 0, 0.3335], ["Ag", "4i", 0.3337, 0, 0.1091], ["Ag", "4i", 0.3348, 0, 0.7791]]}}, "values": {"formation_energy_eV_per_atom": -0.009, "energy_above_hull_meV_per_atom": 62, "cohesive_energy_eV_per_atom": 3.27, "band_gap_eV": 0.0, "states_at_fermi_level_per_eV_per_atom": 0.29, "unenhanced_sommerfeld_coefficient_mJ_per_K2_per_mol_of_atoms": 0.67, "density_g_per_cm3": 10.6, "volume_Å3_per_atom": 16.07, "magnetic_order": "none", "dimensions_of_bonding": 3, "is_polar": false, "nearest_neighbours_Å": {"Ag–Ag": 2.8, "Cu–Ag": 2.82, "Pd–Ag": 2.82}, "neighbours": {"Pd": "9 Ag at 2.82 to 2.85 Å and 3 Pd (1 at 2.82 and 2 at 2.84 Å) [cuboctahedron]", "Cu": "12 Ag (6 at 2.82 and 6 at 2.83 Å) [cuboctahedron]", "Ag1": "5 Pd (1 at 2.82, 2 at 2.83 and 2 at 2.85 Å), 1 Cu at 2.82 Å and 6 Ag at 2.82 to 2.86 Å [cuboctahedron]", "Ag2": "8 Ag at 2.80 to 2.85 Å, 3 Cu at 2.83 Å and 1 Pd at 2.85 Å [cuboctahedron]", "Ag3": "7 Ag at 2.80 to 2.86 Å, 2 Cu at 2.82 Å and 3 Pd at 2.84 Å [cuboctahedron]"}, "shortest_distances_of_other_pairs_Å": {"Pd–Cu": 3.99}, "lowest_mixture_of_other_formulas": [{"formula": "PdAg3", "space_group": "P4/mmm", "share_of_atoms": 0.518, "formation_energy_eV_per_atom": -0.075, "structure_is_by_analogy": true}, {"formula": "PdAg5", "space_group": "Cmmm", "share_of_atoms": 0.333, "formation_energy_eV_per_atom": -0.052, "structure_is_from": "Alexandria"}, {"formula": "PdCu3", "space_group": "P4/mmm", "share_of_atoms": 0.148, "formation_energy_eV_per_atom": -0.102, "structure_is_from": "the Materials Project"}], "energy_above_that_mixture_meV_per_atom": 62}, "notes_on_the_results": {"notes": ["No lower state came from starting with parallel or opposed spins."]}, "run_times": {"relaxation_and_ground_state": ["The learned potential PET-MAD, first guess at the structure, which DFT may not use (9 atoms): 19 s on 4 vCPUs (AMD EPYC).", "r²SCAN single point, 5 runs (9 atoms): from 16 s to 24 s (both of those: 288 k-points, light settings) on 4 vCPUs (Intel Xeon), summing to 1.8 min.", "r²SCAN single point, 9 runs: from 7 s (9 atoms, 240 k-points, spin-polarised, light settings) to 29 s (18 atoms, 144 k-points, spin-polarised, light settings) on 16 vCPUs, summing to 2.4 min.", "r²SCAN relaxation, 2 runs (9 atoms, 5 steps): 10 s (288 k-points) and 17 s (675 k-points) on 16 vCPUs (AMD EPYC).", "r²SCAN single point with band energies (9 atoms, 320 k-points, bands at 432 k-points): 19 s on 16 vCPUs (Intel Xeon).", "Together these used 59 vCPU-minutes."]}}